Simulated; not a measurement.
{"material": "Pt₃Sn(111) on HfO₂(001) (tetragonal zirconia structure)", "family": "metal films on oxides and halides", "design": {"metal": "Pt3Sn(111)", "substrate": "t-HfO2(001)"}, "interface": "Pt₃Sn(111) on HfO₂(001) (tetragonal zirconia structure)", "metal_structure": "L1₂", "model": "A clean film on a clean face, at 0 K. It is strained to a common cell with at least six of its atoms to a layer, and never to a smaller one or a multiple of that, even where the two lattices match, so it usually meets the face at many different sites. The work of adhesion is the work to part them, or twice the metal's surface energy if that is less. The contact angle follows from it by the Young–Dupré equation.", "method": "r²SCAN+rVV10 with PAW at 450 eV, in the DFT code. The learned potential PET-MAD searched for the face's reconstruction and the film's placing, and DFT relaxed the lowest that it found, with the ceramic's lower half held and the film's outer layers rigid. There is no dipole correction. Each material's crystal and surface energy, and an insulator's band edges, were calculated once beforehand, and aren't among this design's timed runs.", "check_against_measurements": {"summary": "The work of adhesion was compared with published wetting, mostly read at second hand (Harding 1970, Ogino 1973, Li 1992, Gladkikh 2015, and others). Nearly all is of liquid drops, whose works were divided by 0.78, the median ratio of the liquids' measured tensions to the calculated surface energies. On 46 pairs, changes were 0.73 J/m² off, against 0.84 for predicting none, but changes of substrate alone were no better than predicting none, and Fe, Co and Ni on silica came out about 1 J/m² too low. So the least change is supported only for a change of metal. A single contact angle, fitted to all pairs, does better, at 0.60. Pairs that reacted in the laboratory were left out, though some are allowed here, such as Ti on MgO. The angle was not scored, and the height and the barrier are unchecked. Three pairs that were found later, on Y₂O₃ and BaTiO₃, were missed by 0.4 to 0.6 J/m², and leave those figures nearly as they are. Only 16 of the listed crystals were compared, so the rest are unchecked, as are films of Sb, Bi and compounds.", "properties": {"work of adhesion": {"bar": "missed, with an error in a change of 0.73 J/m² where at most 0.45 was allowed, and 73% of signs right where 80% were needed", "least_change_taken_as_resolved": "0.8 J/m²"}}, "failed": {"a work of adhesion's change between two substrates": "an error in a change of 0.68 J/m², against a bar of 0.45 and 0.60 for predicting no change"}}, "warnings": ["To fit the cell, the film is strained by over 7% in one direction, far more than a thick film would hold. The work to part is that strained film's, while the metal's surface energy, which sets the contact angle and caps the work of adhesion, is the unstrained one.", "The film is perfectly ordered, and none of its elements is let gather at a face. Its contact angle is only formal."], "work_of_adhesion_J_per_m2": 0.83, "work_to_part_J_per_m2": 0.83, "work_to_part_before_sides_relax_J_per_m2": 1.46, "work_to_part_by_PET_MAD_J_per_m2": 0.49, "given_back_as_sides_relax_J_per_m2": {"film": 0.23, "ceramic": 0.4}, "contact_angle_degrees": 121, "metal_surface_energy_J_per_m2": 1.71, "ceramic_surface_energy_mean_of_both_faces_J_per_m2": 1.74, "first_layer_above_highest_ceramic_atom_angstrom": 2.09, "first_layer_to_nearest_ceramic_atom": {"Pt–O": {"least_angstrom": 2.15, "mean_angstrom": 2.69, "film_atoms": 12, "film_atoms_near_the_least": 6, "near_means_within_angstrom": 0.35}, "Pt–Hf": {"least_angstrom": 2.74, "mean_angstrom": 3.31, "film_atoms": 12, "film_atoms_near_the_least": 5, "near_means_within_angstrom": 0.35}, "Sn–O": {"least_angstrom": 2.18, "mean_angstrom": 2.43, "film_atoms": 4, "film_atoms_near_the_least": 3, "near_means_within_angstrom": 0.35}, "Sn–Hf": {"least_angstrom": 3.44, "mean_angstrom": 3.49, "film_atoms": 4, "film_atoms_near_the_least": 4, "near_means_within_angstrom": 0.35}}, "in_the_top_angstrom_of_a_cell_of_the_bare_face": "1 O and 1 Hf", "area_angstrom2": 114.6, "film_principal_strains": [0.0901, -0.056], "angle_as_laid_between_film_shortest_in_plane_bond_and_face_shortest_repeat_degrees": 0.0, "k_mesh": [3, 3, 1], "electron_barrier_with_HSE06_edges_eV": 2.08, "ceramic_HSE06_gap_on_its_mesh_eV": 6.36, "barrier_range_over_the_middle_atoms_eV": 0.74, "barrier_definition": "The bulk's HSE06 conduction edge, lined up on the electrostatic potential at the slab's middle atoms, less the slab's r²SCAN+rVV10 Fermi level. The range is the span of those atoms' line-ups. That span is between single sites of a thin, relaxed slab, and isn't the mean's error. In 173 test designs the innermost atoms alone moved the mean by at most about 0.25 eV.", "bulk_HSE06_and_r2SCAN_edges_seconds_on_16_CPUs": 11, "crystals": ["Pt₃Sn is indexed in Pm-3m, with a = 4.010 Å, as DFT relaxed it. It started from the Crystallography Open Database's entry 1523555, which PET-MAD relaxed first."], "structure_relaxed_by_PET_MAD": {"cell_angstrom": [[10.706, 0.0, 0.0], [0.0, 10.706, 0.0], [0.0, 0.0, 29.897]], "elements": ["O", "O", "O", "O", "O", "O", "O", "O", "O", "Hf", "Hf", "Hf", "Hf", "Hf", "Hf", "Hf", "Hf", "Hf", "O", "O", "O", "O", "O", "O", "O", "O", "O", "O", "O", "O", "O", "O", "O", "O", "O", "O", "Hf", "Hf", "Hf", "Hf", "Hf", "Hf", "Hf", "Hf", "Hf", "O", "O", "O", "O", "O", "O", "O", "O", "O", "O", "O", "O", "O", "O", "O", "O", "O", "O", "Hf", "Hf", "Hf", "Hf", "Hf", "Hf", "Hf", "Hf", "Hf", "O", "O", "O", "O", "O", "O", "O", "O", "O", "O", "O", "O", "O", "O", "O", "O", "O", "O", "Hf", "Hf", "Hf", "Hf", "Hf", "Hf", "Hf", "Hf", "Hf", "O", "O", "O", "O", "O", "O", "O", "O", "O", "Pt", "Pt", "Pt", "Pt", "Pt", "Pt", "Pt", "Pt", "Pt", "Pt", "Pt", "Pt", "Sn", "Sn", "Sn", "Sn", "Pt", "Pt", "Pt", "Pt", "Pt", "Pt", "Pt", "Pt", "Pt", "Pt", "Pt", "Pt", "Sn", "Sn", "Sn", "Sn", "Pt", "Pt", "Pt", "Pt", "Pt", "Pt", "Pt", "Pt", "Pt", "Pt", "Pt", "Pt", "Sn", "Sn", "Sn", "Sn", "Pt", "Pt", "Pt", "Pt", "Pt", "Pt", "Pt", "Pt", "Pt", "Pt", "Pt", "Pt", "Sn", "Sn", "Sn", "Sn"], "positions_angstrom": [[1.724, 0.003, 5.5], [1.724, 3.571, 5.5], [1.724, 7.14, 5.5], [5.293, 0.003, 5.5], [5.293, 3.571, 5.5], [5.293, 7.14, 5.5], [8.862, 0.003, 5.5], [8.862, 3.571, 5.5], [8.862, 7.14, 5.5], [10.643, 0.002, 6.44], [10.643, 3.571, 6.44], [10.643, 7.139, 6.44], [3.506, 0.002, 6.44], [3.506, 3.571, 6.44], [3.506, 7.139, 6.44], [7.075, 0.002, 6.44], [7.075, 3.571, 6.44], [7.075, 7.139, 6.44], [10.646, 1.786, 7.374], [10.646, 5.355, 7.374], [10.646, 8.924, 7.374], [3.509, 1.786, 7.374], [3.509, 5.355, 7.374], [3.509, 8.924, 7.374], [7.078, 1.786, 7.374], [7.078, 5.355, 7.374], [7.078, 8.924, 7.374], [1.741, 0.002, 8.092], [1.741, 3.57, 8.092], [1.741, 7.139, 8.092], [5.309, 0.002, 8.092], [5.309, 3.57, 8.092], [5.309, 7.139, 8.092], [8.878, 0.002, 8.092], [8.878, 3.57, 8.092], [8.878, 7.139, 8.092], [1.788, 1.786, 9.068], [1.788, 5.355, 9.068], [1.788, 8.923, 9.068], [5.357, 1.786, 9.068], [5.357, 5.355, 9.068], [5.357, 8.923, 9.068], [8.926, 1.786, 9.068], [8.926, 5.355, 9.068], [8.926, 8.923, 9.068], [0.0, 1.784, 10.091], [0.0, 5.353, 10.091], [0.0, 8.922, 10.091], [3.569, 1.784, 10.091], [3.569, 5.353, 10.091], [3.569, 8.922, 10.091], [7.137, 1.784, 10.091], [7.137, 5.353, 10.091], [7.137, 8.922, 10.091], [1.757, -0.042, 10.688], [1.787, 3.563, 10.739], [1.819, 7.168, 10.735], [5.367, 0.05, 10.784], [5.337, 3.509, 10.75], [5.351, 7.121, 10.781], [8.919, -0.046, 10.73], [8.932, 3.618, 10.746], [8.897, 7.105, 10.763], [0.005, -0.116, 11.691], [0.021, 3.595, 11.711], [0.024, 7.114, 11.606], [3.544, 0.005, 11.625], [3.565, 3.471, 11.705], [3.595, 7.142, 11.777], [7.168, -0.037, 11.73], [7.139, 3.537, 11.653], [7.127, 7.032, 11.746], [10.561, 1.73, 12.619], [10.902, 5.425, 12.628], [10.563, 8.778, 12.738], [3.193, 1.707, 12.652], [3.471, 5.251, 12.7], [3.78, 9.014, 12.633], [7.399, 1.805, 12.612], [6.741, 5.245, 12.684], [6.971, 8.847, 12.723], [1.522, -0.141, 13.372], [1.512, 3.513, 13.48], [1.945, 7.246, 13.479], [5.423, 0.171, 13.677], [5.173, 3.303, 13.598], [5.03, 7.104, 13.57], [8.769, -0.149, 13.407], [9.017, 3.725, 13.506], [8.606, 6.941, 13.548], [1.709, 1.693, 14.261], [1.69, 5.378, 14.226], [1.368, 8.889, 14.461], [5.356, 1.752, 14.892], [5.191, 5.229, 14.287], [5.07, 8.983, 14.366], [8.984, 1.748, 14.089], [8.823, 5.285, 14.724], [8.537, 8.792, 14.342], [10.649, 1.413, 15.227], [10.733, 5.743, 15.234], [10.287, 8.808, 15.368], [3.347, 1.735, 15.353], [3.407, 5.117, 15.313], [3.246, 9.303, 15.211], [7.391, 1.899, 15.263], [6.856, 5.44, 15.35], [6.834, 8.721, 15.37], [17.119, 5.869, 17.427], [11.43, 14.11, 17.511], [16.359, 11.252, 17.474], [11.347, 9.034, 17.325], [16.378, 8.53, 17.382], [11.225, 6.126, 17.526], [16.262, 13.986, 17.596], [10.45, 11.63, 17.339], [13.742, 7.206, 17.761], [8.939, 4.497, 17.443], [13.856, 12.5, 17.562], [8.236, 9.972, 17.766], [8.735, 7.312, 17.599], [13.879, 4.576, 17.413], [8.01, 12.737, 17.349], [13.93, 9.827, 17.348], [9.499, 5.871, 19.846], [14.718, 13.824, 19.888], [9.592, 11.253, 19.812], [15.021, 8.483, 19.797], [9.59, 8.581, 19.83], [15.144, 5.756, 19.65], [9.502, 13.9, 19.84], [14.812, 11.174, 19.862], [6.954, 7.219, 19.784], [12.234, 4.571, 19.88], [6.876, 12.552, 19.833], [12.269, 9.868, 19.756], [12.069, 7.24, 19.804], [6.922, 4.518, 19.752], [12.074, 12.541, 19.635], [6.678, 9.879, 19.846], [7.842, 8.521, 22.082], [13.195, 5.844, 22.082], [7.842, 13.874, 22.082], [13.195, 11.197, 22.082], [7.842, 5.844, 22.083], [13.195, 13.874, 22.083], [7.842, 11.197, 22.083], [13.195, 8.521, 22.083], [10.519, 7.183, 22.083], [15.872, 4.506, 22.083], [10.519, 12.536, 22.083], [15.872, 9.859, 22.083], [15.872, 7.183, 22.083], [10.519, 4.506, 22.083], [15.872, 12.536, 22.083], [10.519, 9.859, 22.083], [16.764, 5.844, 24.397], [11.411, 13.874, 24.397], [16.764, 11.197, 24.397], [11.411, 8.521, 24.397], [16.764, 8.521, 24.398], [11.411, 5.844, 24.398], [16.764, 13.874, 24.398], [11.411, 11.197, 24.398], [14.087, 7.183, 24.398], [8.734, 4.506, 24.398], [14.087, 12.536, 24.398], [8.734, 9.859, 24.398], [8.735, 7.183, 24.398], [14.088, 4.506, 24.398], [8.735, 12.536, 24.398], [14.088, 9.859, 24.398]]}, "structure_relaxed_by_DFT": {"cell_angstrom": [[10.706, 0.0, 0.0], [0.0, 10.706, 0.0], [0.0, 0.0, 29.897]], "elements": ["O", "O", "O", "O", "O", "O", "O", "O", "O", "Hf", "Hf", "Hf", "Hf", "Hf", "Hf", "Hf", "Hf", "Hf", "O", "O", "O", "O", "O", "O", "O", "O", "O", "O", "O", "O", "O", "O", "O", "O", "O", "O", "Hf", "Hf", "Hf", "Hf", "Hf", "Hf", "Hf", "Hf", "Hf", "O", "O", "O", "O", "O", "O", "O", "O", "O", "O", "O", "O", "O", "O", "O", "O", "O", "O", "Hf", "Hf", "Hf", "Hf", "Hf", "Hf", "Hf", "Hf", "Hf", "O", "O", "O", "O", "O", "O", "O", "O", "O", "O", "O", "O", "O", "O", "O", "O", "O", "O", "Hf", "Hf", "Hf", "Hf", "Hf", "Hf", "Hf", "Hf", "Hf", "O", "O", "O", "O", "O", "O", "O", "O", "O", "Pt", "Pt", "Pt", "Pt", "Pt", "Pt", "Pt", "Pt", "Pt", "Pt", "Pt", "Pt", "Sn", "Sn", "Sn", "Sn", "Pt", "Pt", "Pt", "Pt", "Pt", "Pt", "Pt", "Pt", "Pt", "Pt", "Pt", "Pt", "Sn", "Sn", "Sn", "Sn", "Pt", "Pt", "Pt", "Pt", "Pt", "Pt", "Pt", "Pt", "Pt", "Pt", "Pt", "Pt", "Sn", "Sn", "Sn", "Sn", "Pt", "Pt", "Pt", "Pt", "Pt", "Pt", "Pt", "Pt", "Pt", "Pt", "Pt", "Pt", "Sn", "Sn", "Sn", "Sn"], "positions_angstrom": [[1.724, 0.003, 5.5], [1.724, 3.571, 5.5], [1.724, 7.14, 5.5], [5.293, 0.003, 5.5], [5.293, 3.571, 5.5], [5.293, 7.14, 5.5], [8.862, 0.003, 5.5], [8.862, 3.571, 5.5], [8.862, 7.14, 5.5], [10.643, 0.002, 6.44], [10.643, 3.571, 6.44], [10.643, 7.139, 6.44], [3.506, 0.002, 6.44], [3.506, 3.571, 6.44], [3.506, 7.139, 6.44], [7.075, 0.002, 6.44], [7.075, 3.571, 6.44], [7.075, 7.139, 6.44], [10.646, 1.786, 7.374], [10.646, 5.355, 7.374], [10.646, 8.924, 7.374], [3.509, 1.786, 7.374], [3.509, 5.355, 7.374], [3.509, 8.924, 7.374], [7.078, 1.786, 7.374], [7.078, 5.355, 7.374], [7.078, 8.924, 7.374], [1.741, 0.002, 8.092], [1.741, 3.57, 8.092], [1.741, 7.139, 8.092], [5.309, 0.002, 8.092], [5.309, 3.57, 8.092], [5.309, 7.139, 8.092], [8.878, 0.002, 8.092], [8.878, 3.57, 8.092], [8.878, 7.139, 8.092], [1.788, 1.786, 9.068], [1.788, 5.355, 9.068], [1.788, 8.923, 9.068], [5.357, 1.786, 9.068], [5.357, 5.355, 9.068], [5.357, 8.923, 9.068], [8.926, 1.786, 9.068], [8.926, 5.355, 9.068], [8.926, 8.923, 9.068], [0.0, 1.784, 10.091], [0.0, 5.353, 10.091], [0.0, 8.922, 10.091], [3.569, 1.784, 10.091], [3.569, 5.353, 10.091], [3.569, 8.922, 10.091], [7.137, 1.784, 10.091], [7.137, 5.353, 10.091], [7.137, 8.922, 10.091], [1.755, -0.044, 10.663], [1.797, 3.557, 10.707], [1.82, 7.181, 10.733], [5.373, 0.065, 10.761], [5.332, 3.513, 10.72], [5.367, 7.108, 10.74], [8.923, -0.044, 10.706], [8.938, 3.632, 10.742], [8.896, 7.106, 10.714], [-0.004, -0.115, 11.71], [0.032, 3.6, 11.725], [0.002, 7.106, 11.604], [3.534, -0.012, 11.621], [3.557, 3.476, 11.713], [3.62, 7.148, 11.783], [7.162, 0.001, 11.757], [7.121, 3.528, 11.649], [7.13, 7.032, 11.753], [10.696, 1.734, 12.61], [11.043, 5.429, 12.586], [10.663, 8.773, 12.729], [3.304, 1.7, 12.636], [3.579, 5.26, 12.679], [3.918, 9.011, 12.593], [7.54, 1.83, 12.59], [6.875, 5.234, 12.679], [7.074, 8.861, 12.687], [1.661, -0.154, 13.315], [1.672, 3.517, 13.426], [2.1, 7.251, 13.482], [5.621, 0.172, 13.617], [5.321, 3.306, 13.531], [5.203, 7.091, 13.492], [8.924, -0.13, 13.337], [9.223, 3.72, 13.508], [8.763, 6.944, 13.426], [1.813, 1.69, 14.229], [1.782, 5.38, 14.217], [1.509, 8.893, 14.444], [5.482, 1.759, 14.874], [5.292, 5.216, 14.281], [5.244, 8.98, 14.311], [9.099, 1.755, 14.106], [8.931, 5.298, 14.691], [8.712, 8.788, 14.257], [10.766, 1.318, 15.183], [10.825, 5.845, 15.156], [10.405, 8.79, 15.317], [3.467, 1.704, 15.271], [3.502, 5.135, 15.268], [3.399, 9.331, 15.122], [7.505, 1.885, 15.23], [6.969, 5.505, 15.29], [7.021, 8.7, 15.286], [17.084, 5.832, 17.353], [11.522, 14.105, 17.376], [16.415, 11.216, 17.432], [11.488, 9.032, 17.213], [16.506, 8.5, 17.225], [11.338, 6.111, 17.495], [16.281, 13.961, 17.457], [10.554, 11.602, 17.276], [13.823, 7.214, 17.684], [9.035, 4.518, 17.315], [13.876, 12.463, 17.468], [8.323, 9.978, 17.707], [8.787, 7.284, 17.511], [13.938, 4.594, 17.376], [8.078, 12.728, 17.376], [14.072, 9.823, 17.247], [9.485, 5.854, 19.779], [14.605, 13.98, 19.748], [9.729, 11.234, 19.737], [15.198, 8.596, 19.625], [9.769, 8.554, 19.67], [15.308, 5.856, 19.555], [9.349, 13.846, 19.718], [14.806, 11.282, 19.812], [7.06, 7.335, 19.64], [11.997, 4.531, 19.838], [6.66, 12.656, 19.766], [12.42, 9.848, 19.591], [12.197, 7.213, 19.791], [6.985, 4.588, 19.703], [12.14, 12.541, 19.601], [6.808, 9.987, 19.832], [7.777, 8.573, 22.011], [13.13, 5.897, 22.011], [7.777, 13.926, 22.011], [13.13, 11.25, 22.011], [7.777, 5.897, 22.011], [13.13, 13.926, 22.011], [7.777, 11.25, 22.011], [13.13, 8.573, 22.011], [10.453, 7.235, 22.011], [15.806, 4.559, 22.011], [10.453, 12.588, 22.011], [15.806, 9.912, 22.011], [15.806, 7.235, 22.011], [10.453, 4.559, 22.011], [15.806, 12.588, 22.011], [10.453, 9.912, 22.011], [16.698, 5.897, 24.326], [11.345, 13.926, 24.326], [16.698, 11.25, 24.326], [11.345, 8.573, 24.326], [16.698, 8.573, 24.326], [11.345, 5.897, 24.326], [16.698, 13.926, 24.326], [11.345, 11.25, 24.326], [14.022, 7.235, 24.326], [8.669, 4.559, 24.326], [14.022, 12.588, 24.326], [8.669, 9.912, 24.326], [8.669, 7.235, 24.326], [14.022, 4.559, 24.326], [8.669, 12.588, 24.326], [14.022, 9.912, 24.326]]}, "run_times": ["search of a film's placings with PET-MAD (172 atoms): 397 s on 16 vCPUs (AMD EPYC).", "r²SCAN+rVV10 relaxation of a slab, 5 runs (64 to 172 atoms): 71 to 2,428 s each on 16 vCPUs (AMD EPYC, Intel Xeon).", "r²SCAN+rVV10 levels of a slab (172 atoms): 237 s on 16 vCPUs (AMD EPYC)."]}